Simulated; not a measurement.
{"formula": "Rb3Br2Cl", "space_group": "P-3m1", "property": "refractive index and optical absorption", "method": {"name": "r²SCAN+rVV10 by independent particles, moved to HSE06's gap, without excitons, local fields, phonons or spin–orbit coupling", "program": "dft", "known_error": "In our tests on 54 crystals with direct gaps over 1.2 eV, it missed the refractive index measured below the gap by 3% on average, while Abbe numbers were about a quarter too high, and absorption near the edge was often only half the measured."}, "notes": ["The onsets rest on HSE06's gap, which is too narrow in such halides, and leave out excitons, which lower a real edge and so take back part of that error. In our tests on five, that gap lay from 1.5 eV under the measured edge of absorption to 0.3 above it.", "The remaining notes are on the crystal's structure and ground state.", "The gap of a halide in r²SCAN+rVV10 is typically 25 to 35% too narrow, by our tests."], "caution": "Some of these results are doubtful; see the notes after them.", "structure": {"cell": {"a": 4.769, "c": 11.686}, "sites": [["Rb", "1a", 0, 0, 0], ["Rb", "2d", "1/3", "2/3", 0.3443], ["Br", "2d", "1/3", "2/3", 0.8277], ["Cl", "1b", 0, 0, 0.5]], "relaxed_in": "r²SCAN+rVV10", "starting_structure": "a calculated one from the Open Quantum Materials Database"}, "values": {"refractive_index_at_long_wavelengths": 1.58, "electronic_permittivity": 2.51, "refractive_index_at_589_nm": 1.61, "refractive_index_at_589_nm_by_polarisation": {"across c": 1.6, "along c": 1.61}, "birefringence_at_long_wavelengths": 0.001, "birefringence_at_589_nm": 0.001, "abbe_number": 41, "onset_of_direct_absorption_at_1_per_μm_eV": 5.66, "onset_above_band_gap_eV": 0.03, "onset_of_direct_absorption_at_10_per_μm_eV": 6.56, "direct_absorption_at_589_nm_per_μm": 0, "efficiency_of_an_ideal_solar_cell_0.5_μm_thick_by_direct_absorption_percent": 0.0}, "ground_state": {"method": "r²SCAN+rVV10", "program": "dft", "energy_above_hull_meV_per_atom": 6, "magnetic_order": "none"}, "notes_on_the_results": {"notes": ["Every transition is moved up by 0.69 eV, which makes the least direct gap 5.63 eV, as in HSE06. That is also its band gap.", "The transition across r²SCAN+rVV10's least direct gap, at Γ, is allowed: its Kane energy 2|p|²/m is 3.80 eV, as a mean over polarisations (5.7 across c and 0.00 along c). That is summed over the 2 transitions within about 0.03 eV of the lowest. Another strong transition lies only 0.10 eV higher, and isn't counted.", "Some polarisation reaches 1 per μm at 5.65 eV, and at 5.74 eV all of them do, a spread of 0.10 eV. By axis, it is first reached at 5.65 eV across c and 5.74 eV along c.", "Up to 13 eV, the mean ε₂, smoothed by 0.1 eV, has peaks of 3.7 at 8.3 eV and 4.0 at 10.8 eV.", "Spin–orbit coupling, which is left out, narrows the least direct gap by 0.16 eV, and may move the onsets by as much."]}, "run_times": {"this_property": ["HSE06 single point with band energies (6 atoms, 36 k-points, bands at 3 k-points): 12 s on 16 vCPUs (Intel Xeon).", "r²SCAN+rVV10 single point with independent-particle optics (6 atoms, 72 k-points, 64 bands, k·p interpolation between the k-points): 17 s on 4 vCPUs (Intel Xeon).", "r²SCAN+rVV10 single point with independent-particle optics (6 atoms, 72 k-points, 1 k-point for the optics, 21 empty bands): 10 s on 4 vCPUs (Intel Xeon).", "Together these used 5.0 vCPU-minutes."]}}